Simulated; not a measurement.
{"formula": "Y3Mg3RhPd2", "space_group": "P-62m", "property": "optical response and colour of a metal", "method": {"name": "r²SCAN", "program": "dft", "known_error": "In our tests on 21 metals, its reflectance near 633 nm missed the measured one by 4 percentage points in the median, but by 19 to 28 in copper, TiN and AuAl₂, and in an earlier test by 38 in VN."}, "notes": ["The spectrum is that of independent particles, without local fields or spin–orbit coupling. The free electrons' damping isn't calculated, but taken as 0.1 eV. The transitions between bands are smeared by 0.1 eV, and their lifetimes, which would smooth peaks and dips, are left out.", "A reflectance is a flat surface's at normal incidence, and the colour is that of its mirror reflection in daylight. They and ε are means over polarisations. The film is free-standing and has that mean ε, and the sunlight is AM1.5G. The sphere is far smaller than the wavelength, and a value for a range is a mean over photon energy. The dip is the lowest clear local minimum from 390 to 750 nm, and its place is only rough.", "The lowest plasmon is taken as the first energy at which ε₁ rises through zero with an ε₂ under 2, or under 5 if that zero is sharp. The strongest peak of energy loss can lie far higher. Over 8 eV ε₁ often grazes zero, so the plasmon can be many eV wide, and another zero could have counted. Its energy hasn't been tested against measurement."], "structure": {"cell": {"a": 7.381, "c": 4.074}, "sites": [["Y", "3f", 0.4062, 0, 0], ["Mg", "3g", 0.7591, 0, 0.5], ["Rh", "1a", 0, 0, 0], ["Pd", "2d", "1/3", "2/3", 0.5]], "relaxed_in": "r²SCAN", "starting_structure": "a calculated one from the Open Quantum Materials Database"}, "values": {"unscreened_plasma_energy_of_free_electrons_eV": 3.18, "least_unscreened_plasma_energy_over_polarisations_eV": 2.75, "polarisation_of_plasmon_and_onset": "along c", "lowest_plasmon_eV": 11.28, "interband_onset_eV": null, "reflectance_percent": {"450 nm": 47, "550 nm": 49, "633 nm": 62, "650 nm": 63}, "permittivity_at_633_nm": {"ε1": -7.9, "ε2": 12}, "dip_in_reflectance": {"wavelength_nm": 510, "reflectance_percent": 45}, "interband_ε2": {"0.5 eV": 92, "0.75 eV": 55, "1 eV": 41, "1.25 eV": 25, "1.5 eV": 21, "2 eV": 11, "3 eV": 11, "5 eV": 4.1}, "plasmonic_quality_−ε1/ε2_at_633_nm": 0.68, "colour_CIELAB": {"L*": 77, "a*": 9, "b*": 5, "C*": 10}, "sunlight_absorbed_by_an_opaque_piece_percent": 37, "daylight_through_a_10_nm_film_percent": 39, "width_of_hyperbolic_range_eV": 0.0, "absorption_of_a_small_sphere_in_water_um2_per_um3": {"400 to 700 nm": 23, "700 to 1350 nm": 5.2}, "mean_interband_ε2_from_800_to_2500_nm": 42}, "ground_state": {"method": "r²SCAN", "program": "dft", "energy_above_hull_meV_per_atom": 9, "magnetic_order": "none"}, "notes_on_the_results": {"notes": ["The free electrons' plasma energy is 3.18 eV (2.7 across c and 3.9 along c). The plasmon is given for light polarised along c, where the crystal conducts best. With the transitions between bands, the lowest plasmon lies at 11.28 eV, where that polarisation's ε₁ rises through zero and ε₂, with the free electrons' part, is 0.94.", "Up to 8 eV, the mean ε₂ of the transitions between bands has a local peak of 12 at 2.9 eV. For light polarised along c, the ε₂ of the transitions between bands is already over 1 at 0.3 eV, the lowest energy that is looked at, so no onset is given. A clear window, in which it stays under 1 just above the plasmon, is looked for only where the plasmon lies under 5 eV.", "At 633 nm, depending on the polarisation, it reflects 61% across c and 64% along c, a contrast of 3 points.", "The absorption of a small sphere of it in water has no strong, clear peak between 0.5 and 5 eV, but rises to 125 μm² per μm³ by 5 eV. The sphere's plasmon needs ε₁ near −3.5 and a small ε₂."]}, "run_times": {"this_property": ["r²SCAN single point with independent-particle optics (9 atoms, 396 k-points, 145 bands, k·p interpolation between the k-points): 1.8 min on 4 vCPUs (AMD EPYC)."]}}